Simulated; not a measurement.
{"formula": "MnAgAu", "space_group": "I4mm", "property": "magnetic moments under pressure", "method": {"name": "r²SCAN, from cells of slightly less and more volume with the shape and atoms relaxed, at 0 K", "program": "dft", "known_error": "In our tests of r²SCAN on three strongly magnetic metals, the net moment's fall with pressure was within 12% of the measured one in two of them, but three times too small in YFe₂, and in 29 crystals whose d ln m/d ln V was 1 or more, another meta-GGA found no magnetic order in half, and typically differed by a factor of two in the rest."}, "notes": ["r²SCAN can give V, Cr or Mn moments that are too large, or that the real metal lacks, and may then make it far too soft. In one test, on ten metals in which a third or more of the atoms were of those elements and had at least 1 μB, three bulk moduli were 24 to 43% below the measured ones, and the rest within 18%.", "The values leave out spin–orbit coupling.", "The remaining notes are on the crystal's structure and ground state.", "r²SCAN can give a metal moments that are too large, or that the real one lacks, and can choose the wrong order.", "r²SCAN's large moments on Mn made several metals' volumes over 5% too large in our tests."], "values": {"log_moment_slope_with_log_volume": 0.28, "hydrostatic_bulk_modulus_GPa": 112}, "structure": {"cell": {"a": 3.369, "c": 8.838}, "sites": [["Mn", "2a", 0, 0, 0], ["Ag", "2a", 0, 0, 0.3325], ["Au", "2a", 0, 0, 0.6549]], "relaxed_in": "r²SCAN", "starting_structure": "a calculated one from the Alexandria database"}, "ground_state": {"method": "r²SCAN", "program": "dft", "energy_above_hull_meV_per_atom": 64, "magnetic_order": "ferromagnetic"}, "notes_on_the_results": {"notes": ["With 2% less and more volume (steps of 0.02 in ln V), and the shape and atoms relaxed, in the same magnetic order, the pressure changes by +2.37 and −2.11 GPa, which is a bulk modulus of 112 GPa. Each 1% of volume changes a by 0.37% and c by 0.26%.", "The integral of the spin density's size, which is 1.55 μB per atom, changes by −0.57% when squeezed and by +0.56% when stretched, so d ln m/d ln V is 0.28. The net moment changes by −0.029 and +0.032 μB per formula unit."]}, "run_times": {"this_property": ["r²SCAN relaxation in a fixed cell, 5 runs (3 atoms, 4,000 k-points, spin-polarised): from 19 s (2 steps) to 28 s (3 steps) on 16 vCPUs (Intel Xeon), summing to 1.9 min."]}}